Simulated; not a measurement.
{"material": "YNi on α-Ga₂O₃(0001)", "family": "contacts to zinc oxide and gallium oxide", "design": {"semiconductor": "alpha-Ga2O3", "face": "(0001)", "contact": "YNi"}, "name": "YNi on α-Ga₂O₃(0001)", "semiconductor": "alpha-Ga2O3", "semiconductor_face": "(0001)", "contact": "YNi", "contact_structure": "relaxed from COD 2106095", "contact_space_group": "Pnma", "spin": "none, so any magnetic order is left out", "terminating_element": null, "segregated_element": null, "method": "Periodic cells of alternating semiconductor and contact, each with two interfaces and its own orientation of the contact, which takes the strain. The learned potential PET-MAD chose each cell's endings and arrangement. Our DFT code then relaxed all but the semiconductor's middle in r²SCAN (PAW, 480 eV). A barrier joins r²SCAN's Fermi level to the bulk's HSE06 band edges through the electrostatic potential in that middle, with spin–orbit coupling in the valence edge. It and the interface energy are means of the cell's two interfaces. The interface energy is against the bulk semiconductor and the strained contact, whose strain energy is the learned potential's, at the chemical potentials given, which are in the middle of any range that is left free, and against the pure element for any added atoms. That with no reservoir has each cell at the potentials that favour it least, of those that the two crystals allow. A relaxation has settled once its forces are under 0.12 eV/Å and the next step promises under 0.03 eV, or once they are under 0.35 eV/Å and two steps have gained under 0.03 eV.", "check_against_measurements": {"summary": "This method failed its comparison with measurements on such contacts. Against published electron barriers of 28 contacts on ZnO and β-Ga₂O₃, it was 0.57 eV off (root mean square), and 0.28 eV too low on average. The difference between two contacts was 0.75 eV off, which is worse than the 0.25 eV of predicting none, as it makes barriers vary with the metal far more than measured ones do. Compounds and interface energies are unchecked. That comparison came before the search was made to favour stoichiometric faces, and a rerun of most of its cases was still worse than predicting none. The calculated gaps of ZnO and β-Ga₂O₃ are only 2.50 and 4.19 eV, against a measured 3.35 (as quoted in Allen's thesis, University of Canterbury, 2008) and 4.88 (as quoted by Mock et al., Physical Review B 96, 245205, 2017), so hole barriers are probably too low. So these values are this method's, and aren't known to be a real contact's.", "properties": {}}, "notes": ["every interface is clean and at 0 K; the search lets the outer 3 to 4 Å of each crystal mix, which for a reactive metal can take up most or all of the contact, as that may be only 11 Å thick", "the search is short and can miss the lowest arrangement, and the barriers have no image lowering or band bending", "the k-mesh is shifted to leave out the zone's centre, so states at a band's very edge aren't sampled; a negative barrier means that the Fermi level lies in the band, and its size is rough", "VASP supplied the band edges' small steps from the k-mesh to the true extrema, and the spin–orbit shift", "in choosing the cells, any more or less O than a stoichiometric face has was priced at whichever end of the semiconductor's range of chemical potentials favours it least"], "caution": "Some of these results are doubtful; see the notes after them.", "electron_barrier_eV": 0.05, "hole_barrier_eV": 4.57, "hse06_band_gap_eV": 4.62, "interface_energy_J_per_m2": -5.08, "interface_energy_with_no_reservoir_J_per_m2": -2.53, "values_are": "means over the cells", "cells_without_a_result": 0, "barrier_standard_error_eV": 0.31, "barrier_standard_error_is": "from the difference between a cell's two interfaces", "chemical_potentials_against_the_elements_eV": {"Ga": -2.59, "O": -1.72, "Y": -0.39, "Ni": -0.39}, "cells": [{"contact_face": "(001)", "contact_strains_percent": [6.0, 3.9], "area_angstrom2": 64.5, "formula": "Ga60Ni21O101Y25", "electron_barrier_eV": 0.05, "hole_barrier_eV": 4.57, "interface_energy_J_per_m2": -5.08, "rough_electron_barriers_at_the_semiconductors_upper_and_lower_faces_from_the_field_in_its_middle_eV": [-0.26, 0.37], "k_mesh": [4, 4, 1], "largest_force_eV_per_angstrom": 0.086, "relaxation_settled": true, "thickest_mixed_layer_angstrom": 3.5, "contact_atoms": 46, "contact_atoms_over_3.6_angstrom_from_the_semiconductors": 16, "structure_from_the_learned_potential": {"lattice_angstrom": [[0.0, 8.633, 0.0], [-7.476, -4.317, 0.0], [2.16, -0.329, 38.798]], "species": ["Ni", "Ni", "Ni", "O", "Y", "Y", "O", "Ni", "O", "Y", "Y", "Y", "O", "Ga", "O", "O", "O", "Y", "Y", "O", "O", "Ga", "Ga", "Ga", "Ga", "Ga", "O", "O", "O", "O", "O", "O", "O", "O", "O", "Ga", "Ga", "Ga", "Ga", "Ga", "Ga", "O", "O", "O", "O", "O", "O", "O", "O", "O", "Ga", "Ga", "Ga", "Ga", "Ga", "Ga", "O", "O", "O", "O", "O", "O", "O", "O", "O", "Ga", "Ga", "Ga", "Ga", "Ga", "Ga", "O", "O", "O", "O", "O", "O", "O", "O", "O", "Ga", "Ga", "Ga", "Ga", "Ga", "Ga", "O", "O", "O", "O", "O", "O", "O", "O", "O", "Ga", "Ga", "Ga", "Ga", "Ga", "Ga", "O", "O", "O", "O", "O", "O", "O", "O", "O", "Ga", "Ga", "Ga", "Ga", "Ga", "Ga", "O", "O", "O", "O", "O", "O", "O", "O", "O", "Ga", "Ga", "Ga", "Ga", "Ga", "Ga", "O", "O", "O", "O", "O", "O", "O", "O", "O", "Ga", "Ga", "Ga", "Ga", "Ga", "Ga", "O", "O", "O", "O", "O", "O", "O", "O", "O", "Ga", "Ga", "Ga", "Ga", "Ga", "Ga", "O", "Y", "O", "O", "O", "O", "Y", "O", "O", "Y", "Y", "O", "Y", "O", "Y", "O", "Ni", "O", "Ni", "Ni", "Ni", "Ni", "Y", "Y", "Ni", "Ni", "Ni", "Ni", "Y", "Y", "Y", "Y", "Ni", "Ni", "Ni", "Ni", "Y", "Y", "Y", "Y", "Ni", "Ni", "Ni", "Ni", "Y", "Y"], "cartesian_positions_angstrom": [[-4.8, 1.631, -15.986], [-5.583, 3.802, -15.331], [-4.997, -0.314, -14.691], [-1.466, 0.032, -14.787], [-3.467, 5.131, -14.746], [-2.771, 1.689, -14.369], [-0.308, 5.944, -14.116], [-5.915, -2.376, -14.304], [-2.409, 3.6, -13.382], [-0.217, 3.976, -13.244], [-5.908, 2.447, -12.99], [-1.742, 7.241, -13.006], [-3.63, 5.874, -12.634], [-7.199, -3.15, -12.554], [-6.143, 0.528, -11.704], [-7.435, 3.712, -12.072], [-1.158, 5.488, -11.636], [-4.897, -1.318, -11.586], [-2.9, 4.21, -11.257], [-4.78, 3.122, -11.293], [-2.772, -0.746, -11.129], [-2.442, 1.162, -10.774], [-7.377, 1.148, -10.307], [-7.396, -1.83, -9.994], [-5.021, 2.927, -9.492], [-2.463, -1.424, -9.397], [-3.291, 5.573, -9.242], [-5.616, -1.49, -9.252], [-0.786, 4.124, -9.293], [-5.97, 1.397, -9.002], [-3.236, 2.826, -9.022], [-1.01, 1.22, -9.131], [-0.67, 6.939, -9.031], [-5.842, 4.455, -8.967], [-3.323, 0.168, -8.923], [-5.024, -0.07, -8.099], [-2.39, 4.264, -8.092], [-7.489, 4.299, -8.094], [-4.987, 5.699, -7.765], [-2.519, 1.424, -7.641], [-7.42, 1.488, -7.426], [-4.205, -1.408, -6.876], [-3.976, 4.324, -6.795], [-1.704, 5.619, -6.815], [-6.713, -2.984, -6.811], [-4.257, 1.314, -6.75], [-6.516, -0.033, -6.794], [-1.533, -0.046, -6.802], [-1.709, 2.954, -6.786], [-6.68, 3.029, -6.721], [0.011, 2.833, -5.905], [-2.527, -1.448, -5.893], [-4.934, 2.91, -5.884], [-4.992, 0.029, -5.274], [-7.471, -4.323, -5.283], [-2.488, 4.311, -5.287], [-3.253, -0.128, -4.534], [-0.762, 1.558, -4.521], [-3.46, 2.874, -4.515], [-5.724, 4.198, -4.518], [-3.249, 5.884, -4.532], [-5.949, -1.44, -4.536], [-0.744, 4.19, -4.541], [-5.753, 1.582, -4.511], [-0.981, 7.181, -4.53], [-2.492, 1.439, -3.657], [-4.984, -2.878, -3.657], [0.0, 5.755, -3.657], [0.0, 2.878, -3.064], [-2.492, -1.439, -3.064], [-4.984, 2.878, -3.064], [-6.72, 0.128, -2.24], [-1.736, 2.75, -2.24], [-6.498, -2.878, -2.24], [-1.736, 0.128, -2.24], [-4.228, -1.567, -2.24], [-1.513, 5.755, -2.24], [-4.228, 4.445, -2.24], [-6.72, 2.75, -2.24], [-4.005, 1.439, -2.24], [-4.984, 0.0, -1.417], [-7.476, -4.316, -1.417], [-2.492, 4.316, -1.417], [-2.492, 1.439, -0.823], [-4.984, 5.755, -0.823], [-7.476, 1.439, -0.823], [-0.757, 1.311, 0.0], [-5.741, -1.311, 0.0], [-0.979, 4.316, 0.0], [-3.249, 5.627, 0.0], [-0.757, 7.322, 0.0], [-3.471, 0.0, 0.0], [-5.741, 1.311, 0.0], [-3.249, 3.006, 0.0], [-5.963, 4.316, 0.0], [0.0, 2.878, 0.823], [-2.492, -1.439, 0.823], [-4.984, 2.878, 0.823], [-4.984, 0.0, 1.417], [-7.476, -4.316, 1.417], [-2.492, 4.316, 1.417], [-4.228, 1.567, 2.24], [-6.72, -0.128, 2.24], [-4.005, -1.439, 2.24], [-6.72, -2.75, 2.24], [-1.736, -0.128, 2.24], [-6.498, 2.878, 2.24], [-1.736, 5.884, 2.24], [-4.228, 4.188, 2.24], [-1.513, 2.878, 2.24], [-2.492, 1.439, 3.064], [-4.984, -2.878, 3.064], [0.0, 5.755, 3.064], [0.0, 2.878, 3.657], [-2.492, -1.439, 3.657], [-4.984, 2.878, 3.657], [-5.748, -1.56, 4.52], [-3.233, 0.14, 4.516], [-5.957, 1.435, 4.532], [-0.763, 7.041, 4.506], [-5.745, 4.437, 4.526], [-0.974, 1.45, 4.525], [-3.256, 2.762, 4.552], [-0.745, 4.428, 4.534], [-3.484, 5.773, 4.516], [-4.963, 0.0, 5.272], [-7.494, -4.341, 5.257], [-2.493, 4.348, 5.291], [-2.47, 1.477, 5.912], [-5.03, -2.857, 5.885], [0.02, 5.694, 5.918], [-1.537, -0.012, 6.721], [-4.006, 4.373, 6.77], [-1.718, 5.605, 6.762], [-4.22, -1.312, 6.756], [-4.237, 1.325, 6.775], [-6.731, 2.957, 6.761], [-6.708, -2.977, 6.822], [-1.706, 2.979, 6.865], [-6.527, -0.038, 6.868], [-4.973, 2.925, 7.482], [-2.493, 7.175, 7.519], [-7.462, -1.469, 7.85], [-0.065, 0.022, 8.044], [-4.965, 0.008, 8.075], [-2.448, 4.279, 8.115], [-5.853, 4.085, 8.939], [-1.035, 7.258, 8.973], [-3.559, 2.893, 8.995], [-3.161, 5.867, 8.999], [-0.714, 1.47, 9.094], [-3.295, -0.096, 9.078], [-5.802, -1.446, 9.149], [-0.798, 4.225, 9.188], [-5.797, 1.325, 9.274], [-4.899, 5.612, 9.466], [-0.122, 5.917, 9.826], [-2.487, 1.459, 9.922], [-2.463, -1.376, 10.403], [-4.967, 2.862, 10.445], [-1.47, 3.519, 11.076], [-4.798, 4.682, 11.154], [-5.571, -0.166, 11.144], [-6.696, 2.6, 11.294], [-1.681, 0.148, 11.301], [-1.488, 5.706, 11.32], [-3.999, 1.53, 11.337], [-7.037, -3.759, 11.606], [-3.921, -1.412, 11.592], [-7.241, -1.556, 11.811], [-3.374, 5.435, 12.856], [-2.968, 0.604, 13.143], [-6.059, 0.403, 13.223], [-0.206, 6.277, 13.395], [-2.311, 7.215, 13.821], [0.222, 2.987, 14.098], [-1.542, 4.498, 13.937], [-7.026, 4.395, 14.524], [-1.721, 1.828, 14.439], [-5.177, 0.604, 14.9], [-4.991, 5.353, 14.924], [-5.419, 2.967, 15.258], [-5.784, -1.056, 16.531], [-2.94, -1.335, 15.896], [-2.686, 3.422, 15.652], [-0.995, 0.971, 16.04], [-0.005, 5.112, 16.324], [-0.14, 7.47, 16.811], [-0.459, 3.01, 17.424], [-5.672, 5.041, 17.308], [-5.163, 1.334, 17.514], [-1.708, 0.808, 18.624], [-1.533, 5.448, 18.547], [-3.856, -1.2, 18.755], [-3.611, 3.278, 18.642], [-4.241, 5.31, 19.792], [-4.093, 0.97, 20.038], [-6.393, 3.197, 20.066], [-6.392, -1.203, 19.781], [-2.649, -1.327, 21.45], [-2.489, 3.305, 21.017], [-0.653, 0.953, 21.322], [-0.374, 5.364, 21.251], [-0.105, 7.35, 22.569], [0.112, 3.092, 22.203], [-5.422, 5.177, 22.646], [-5.319, 1.064, 22.556]]}, "structure_relaxed_in_r2scan": {"lattice_angstrom": [[0.0, 8.633, 0.0], [-7.476, -4.317, 0.0], [2.223, -0.308, 38.845]], "species": ["Ni", "Ni", "Ni", "O", "Y", "Y", "O", "Ni", "O", "Y", "Y", "Y", "O", "Ga", "O", "O", "O", "Y", "Y", "O", "O", "Ga", "Ga", "Ga", "Ga", "Ga", "O", "O", "O", "O", "O", "O", "O", "O", "O", "Ga", "Ga", "Ga", "Ga", "Ga", "Ga", "O", "O", "O", "O", "O", "O", "O", "O", "O", "Ga", "Ga", "Ga", "Ga", "Ga", "Ga", "O", "O", "O", "O", "O", "O", "O", "O", "O", "Ga", "Ga", "Ga", "Ga", "Ga", "Ga", "O", "O", "O", "O", "O", "O", "O", "O", "O", "Ga", "Ga", "Ga", "Ga", "Ga", "Ga", "O", "O", "O", "O", "O", "O", "O", "O", "O", "Ga", "Ga", "Ga", "Ga", "Ga", "Ga", "O", "O", "O", "O", "O", "O", "O", "O", "O", "Ga", "Ga", "Ga", "Ga", "Ga", "Ga", "O", "O", "O", "O", "O", "O", "O", "O", "O", "Ga", "Ga", "Ga", "Ga", "Ga", "Ga", "O", "O", "O", "O", "O", "O", "O", "O", "O", "Ga", "Ga", "Ga", "Ga", "Ga", "Ga", "O", "O", "O", "O", "O", "O", "O", "O", "O", "Ga", "Ga", "Ga", "Ga", "Ga", "Ga", "O", "Y", "O", "O", "O", "O", "Y", "O", "O", "Y", "Y", "O", "Y", "O", "Y", "O", "Ni", "O", "Ni", "Ni", "Ni", "Ni", "Y", "Y", "Ni", "Ni", "Ni", "Ni", "Y", "Y", "Y", "Y", "Ni", "Ni", "Ni", "Ni", "Y", "Y", "Y", "Y", "Ni", "Ni", "Ni", "Ni", "Y", "Y"], "cartesian_positions_angstrom": [[-4.83, 1.572, -16.428], [-5.771, 3.512, -15.479], [-4.868, 0.09, -14.596], [-1.417, 0.147, -14.819], [-3.922, 5.213, -14.765], [-2.812, 1.821, -14.569], [-0.392, 5.738, -13.984], [-6.317, -1.598, -14.745], [-2.746, 3.727, -13.401], [-0.544, 3.834, -12.886], [-5.959, 2.303, -13.022], [-1.781, 7.21, -13.177], [-3.861, 6.053, -12.684], [-6.976, -3.506, -13.677], [-6.403, 0.656, -11.6], [-7.454, 3.831, -12.391], [-1.444, 5.494, -11.443], [-4.835, -0.834, -11.92], [-3.358, 4.478, -11.316], [-4.818, 2.896, -11.256], [-2.68, -0.533, -11.233], [-1.838, 1.272, -11.309], [-7.532, 1.227, -10.22], [-7.317, -1.694, -9.92], [-4.961, 2.807, -9.439], [-2.485, -1.328, -9.542], [-3.303, 5.67, -9.17], [-5.641, -1.538, -8.999], [-0.666, 4.336, -8.895], [-5.978, 1.374, -8.917], [-3.168, 2.862, -9.016], [-0.938, 1.269, -9.077], [-0.696, 7.038, -9.09], [-5.755, 4.376, -8.925], [-3.34, 0.12, -8.828], [-4.998, -0.069, -8.018], [-2.412, 4.312, -8.075], [-7.447, 4.283, -8.114], [-4.975, 5.727, -7.76], [-2.465, 1.437, -7.738], [-7.438, 1.383, -7.459], [-4.227, -1.392, -6.705], [-3.977, 4.344, -6.749], [-1.709, 5.637, -6.727], [-6.696, -3.027, -6.74], [-4.215, 1.334, -6.716], [-6.477, -0.03, -6.648], [-1.5, -0.028, -6.756], [-1.718, 2.964, -6.735], [-6.708, 2.964, -6.708], [0.004, 2.816, -5.904], [-2.504, -1.427, -5.898], [-4.944, 2.894, -5.901], [-4.983, 0.001, -5.266], [-7.471, -4.326, -5.32], [-2.489, 4.315, -5.292], [-3.247, -0.13, -4.476], [-0.753, 1.552, -4.477], [-3.464, 2.884, -4.472], [-5.733, 4.183, -4.486], [-3.236, 5.88, -4.465], [-5.965, -1.445, -4.458], [-0.758, 4.184, -4.48], [-5.735, 1.568, -4.457], [-0.977, 7.194, -4.481], [-2.492, 1.439, -3.657], [-4.984, -2.878, -3.657], [0.0, 5.755, -3.657], [0.0, 2.878, -3.064], [-2.492, -1.439, -3.064], [-4.984, 2.878, -3.064], [-6.72, 0.128, -2.24], [-1.736, 2.75, -2.24], [-6.498, -2.878, -2.24], [-1.736, 0.128, -2.24], [-4.228, -1.567, -2.24], [-1.513, 5.755, -2.24], [-4.228, 4.445, -2.24], [-6.72, 2.75, -2.24], [-4.005, 1.439, -2.24], [-4.984, 0.0, -1.417], [-7.476, -4.316, -1.417], [-2.492, 4.316, -1.417], [-2.492, 1.439, -0.823], [-4.984, 5.755, -0.823], [-7.476, 1.439, -0.823], [-0.757, 1.311, 0.0], [-5.741, -1.311, 0.0], [-0.979, 4.316, 0.0], [-3.249, 5.627, 0.0], [-0.757, 7.322, 0.0], [-3.471, 0.0, 0.0], [-5.741, 1.311, 0.0], [-3.249, 3.006, 0.0], [-5.963, 4.316, 0.0], [0.0, 2.878, 0.823], [-2.492, -1.439, 0.823], [-4.984, 2.878, 0.823], [-4.984, 0.0, 1.417], [-7.476, -4.316, 1.417], [-2.492, 4.316, 1.417], [-4.228, 1.567, 2.24], [-6.72, -0.128, 2.24], [-4.005, -1.439, 2.24], [-6.72, -2.75, 2.24], [-1.736, -0.128, 2.24], [-6.498, 2.878, 2.24], [-1.736, 5.884, 2.24], [-4.228, 4.188, 2.24], [-1.513, 2.878, 2.24], [-2.492, 1.439, 3.064], [-4.984, -2.878, 3.064], [0.0, 5.755, 3.064], [0.0, 2.878, 3.657], [-2.492, -1.439, 3.657], [-4.984, 2.878, 3.657], [-5.74, -1.563, 4.481], [-3.249, 0.143, 4.483], [-5.958, 1.432, 4.488], [-0.756, 7.058, 4.464], [-5.751, 4.448, 4.486], [-0.98, 1.449, 4.484], [-3.249, 2.766, 4.504], [-0.748, 4.442, 4.493], [-3.48, 5.764, 4.48], [-4.979, 0.001, 5.29], [-7.491, -4.329, 5.272], [-2.488, 4.344, 5.321], [-2.474, 1.49, 5.914], [-5.022, -2.851, 5.888], [0.016, 5.712, 5.918], [-1.529, 0.001, 6.667], [-4.014, 4.366, 6.722], [-1.731, 5.644, 6.704], [-4.212, -1.29, 6.712], [-4.236, 1.35, 6.747], [-6.724, 2.982, 6.704], [-6.722, -2.952, 6.762], [-1.729, 3.029, 6.782], [-6.484, -0.025, 6.786], [-4.98, 2.938, 7.499], [-2.49, 7.203, 7.519], [-7.47, -1.414, 7.838], [-0.071, 0.064, 8.049], [-4.937, 0.028, 8.085], [-2.449, 4.298, 8.153], [-5.837, 4.111, 8.875], [-1.019, 7.275, 8.909], [-3.54, 2.923, 9.001], [-3.211, 5.894, 8.929], [-0.755, 1.53, 8.991], [-3.242, -0.056, 9.011], [-5.807, -1.417, 9.102], [-0.766, 4.272, 9.014], [-5.806, 1.364, 9.187], [-4.933, 5.643, 9.493], [-0.182, 5.89, 9.793], [-2.416, 1.546, 9.979], [-2.449, -1.307, 10.373], [-4.973, 2.838, 10.422], [-1.495, 3.351, 11.663], [-4.834, 4.666, 11.119], [-5.65, -0.136, 11.16], [-6.669, 2.499, 11.282], [-1.648, 0.183, 11.267], [-1.546, 5.799, 11.203], [-3.999, 1.5, 11.288], [-7.011, -3.88, 11.824], [-3.965, -1.363, 11.49], [-7.188, -1.671, 11.895], [-3.395, 5.515, 12.748], [-3.019, 0.536, 13.161], [-6.006, 0.332, 13.244], [-0.19, 6.149, 13.458], [-2.297, 7.15, 13.796], [0.422, 2.861, 14.254], [-1.562, 4.285, 13.428], [-7.136, 4.277, 14.569], [-1.688, 1.801, 14.326], [-5.105, 0.477, 15.047], [-4.987, 5.02, 14.718], [-5.581, 2.82, 15.382], [-5.836, -0.944, 16.847], [-3.093, -1.393, 15.869], [-2.676, 3.424, 15.453], [-1.131, 0.886, 16.014], [0.137, 5.153, 16.305], [-0.142, 7.464, 16.861], [-0.692, 3.065, 17.374], [-5.684, 5.052, 17.232], [-4.881, 1.416, 17.569], [-1.634, 0.719, 18.656], [-1.506, 5.559, 18.463], [-3.901, -1.189, 18.715], [-3.191, 3.426, 18.252], [-4.235, 5.253, 19.615], [-4.039, 0.78, 20.198], [-6.359, 3.028, 20.134], [-6.464, -1.116, 19.669], [-2.595, -1.36, 21.449], [-2.613, 3.333, 20.823], [-0.544, 0.897, 21.162], [-0.456, 5.362, 21.355], [-0.082, 7.335, 22.655], [-0.112, 3.097, 22.054], [-5.46, 5.209, 22.372], [-5.359, 0.681, 22.76]]}}], "notes_on_the_results": {"notes": ["in cell 1 one or more of the contact's atoms have at least four O neighbours, as in their oxide, which the mixed layer's thickness can miss; the barrier is that of this reacted interface", "in cell 1 the two interfaces together hold much more O than the semiconductor's formula gives, as the search could add and remove atoms; a real contact with less O to draw on could have another barrier", "at electron barriers under 0.27 eV the Fermi level is inside r²SCAN's own conduction band, whose electrons may hold the barrier up", "in its cell the two crystals have mixed, so the interface isn't abrupt: the barrier there is that of the mixed layer found, and not of the contact's own crystal and face, and the interface energy includes the heat of that reaction, as far as this thin cell and short search let it go", "the search could add or remove atoms at the chemical potentials given, as if from a reservoir, and the interface energy includes what that gained; had the two crystals been their only source, with pure elements left over, the same cells would give −2.53 J/m², or less if those elements reacted in turn"]}, "run_times": ["structure search with the learned potential PET-MAD (207 atoms): 1,272 s on 16 vCPUs (AMD EPYC).", "r²SCAN relaxation in our DFT code (207 atoms): 553 s on 16 vCPUs (Intel Xeon).", "r²SCAN single point in our DFT code (207 atoms): 2,623 s on 16 vCPUs (Intel Xeon)."]}